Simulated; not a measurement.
{"formula": "AgSnSbS4", "space_group": "Imma", "property": "orbital make-up of the electronic states", "method": {"name": "r²SCAN, with Löwdin's projections of the states", "program": "our DFT code", "known_error": "In our tests on 61 crystals, our DFT code and VASP agreed within 0.05 eV on a centre and 1 point on a share nine times in ten, but another choice of orbitals often changes a share by 10 to 60% of itself, and typically moves a centre by 0.1 eV, or by 0.3 for an early metal's d and 0.7 for a metal's p."}, "notes": ["Our DFT code projects the states on free atoms' orbitals, made orthogonal by Löwdin's method, and our own script averages over energy, so counts and shares are approximate.", "A shell's centre is the mean energy of the middle 80% of its filled states, over all its element's atoms, and its marks are the means around their 10% and 90% points. Its count includes its share of the bonds, so a formally empty shell has one too.", "Energies are from the valence-band top, and states are counted down to −12 eV, or −17 for Sn 5s, Sn 5p, Sb 5s, Sb 5p and S 3p. A shell may have gaps between its marks, so its centre is a mean and needn't be a level. Weight in a distant band can pull a mark far out, and the centre too.", "The shares of the highest filled and the lowest empty state are means over any states that are degenerate with them. Those within 0.3 eV can differ, since a flatter band nearby can outweigh that state.", "The rest of the states lies in shells that aren't named, such as most elements' outer s, or in no orbital, as between the atoms. Most metals' empty p shells aren't projected on, so their neighbours' counts and shares take in part of that weight.", "These states are calculated without spin–orbit coupling, which would split Sb 5p and Sn 5p.", "The remaining notes are on the crystal's structure and ground state.", "r²SCAN puts Cu's and Ag's filled d levels too high, so such a compound's gap is typically 0.6 to 1.1 eV too narrow, and can close."], "values": {"filled_shells": {"Ag 4d": {"electrons_per_atom": 9.8, "centre_eV": -3.59, "lower_mark_eV": -4.8, "upper_mark_eV": -1.7}, "Sn 5s": {"electrons_per_atom": 1.2, "centre_eV": -8.76, "lower_mark_eV": -14.5, "upper_mark_eV": -6.0}, "Sn 5p": {"electrons_per_atom": 1.9, "centre_eV": null, "lower_mark_eV": null, "upper_mark_eV": -2.9}, "Sb 5s": {"electrons_per_atom": 2.0, "centre_eV": -7.93, "lower_mark_eV": -12.6, "upper_mark_eV": -0.4}, "Sb 5p": {"electrons_per_atom": 2.2, "centre_eV": null, "lower_mark_eV": null, "upper_mark_eV": -2.5}, "S 3p": {"electrons_per_atom": 4.7, "centre_eV": -3.27, "lower_mark_eV": -6.3, "upper_mark_eV": -1.0}}, "shares_within_0.3_eV_of_the_valence_band_top_percent": {"S 3p": 72, "Sb 5s": 19, "Ag 4d": 4, "Sb 5p": 1, "Sn 5p": 1, "the rest": 3}, "shares_within_0.3_eV_of_the_conduction_band_bottom_percent": {"S 3p": 46, "Sn 5s": 31, "Ag 4d": 4, "Sn 5p": 1, "Sb 5p": 1, "Sb 5s": 1, "the rest": 17}, "shares_of_the_highest_filled_state_percent": {"S 3p": 72, "Sb 5s": 20, "Ag 4d": 6, "the rest": 2}, "shares_of_the_lowest_empty_state_percent": {"S 3p": 44, "Sn 5s": 28, "Ag 4d": 6, "Sb 5s": 2, "the rest": 21}}, "structure": {"cell": {"a": 7.741, "b": 7.839, "c": 11.047}, "sites": [["Ag", "4e", 0, 0.25, 0.6237], ["Sn", "4c", 0.25, 0.25, 0.25], ["Sb", "4a", 0, 0, 0], ["S", "8h", 0, 0.0237, 0.2504], ["S", "8i", 0.2458, 0.25, 0.0198]], "relaxed_in": "r²SCAN", "starting_structure": "a calculated one from the Alexandria database"}, "ground_state": {"method": "r²SCAN", "program": "our DFT code", "energy_above_hull_meV_per_atom": 45, "magnetic_order": "none"}, "notes_on_the_results": {"notes": ["Part of Sn 5p lies far down, among the s bands, which pull its lower mark down to −13.8 eV, and can pull its centre too, which comes out at −6.87 eV, so neither is given as a value.", "Part of Sb 5p lies far down, among the s bands, which pull its lower mark down to −12.5 eV, and can pull its centre too, which comes out at −4.99 eV, so neither is given as a value."]}, "run_times": {"this_property": ["Our DFT code, r²SCAN single point with density of states (14 atoms, 6×6×6 k-mesh, 9×9×9 k-mesh for the density of states): 31 s on 16 vCPUs (AMD EPYC)."]}}